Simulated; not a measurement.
{"formula": "YMo2Ga2", "space_group": "I4/mmm", "property": "optical response and colour of a metal", "method": {"name": "r²SCAN", "program": "dft", "known_error": "In our tests on 21 metals, its reflectance near 633 nm missed the measured one by 4 percentage points in the median, but by 19 to 28 in copper, TiN and AuAl₂, and in an earlier test by 38 in VN."}, "notes": ["The spectrum is that of independent particles, without local fields or spin–orbit coupling. The free electrons' damping isn't calculated, but taken as 0.1 eV. The transitions between bands are smeared by 0.1 eV, and their lifetimes, which would smooth peaks and dips, are left out.", "A reflectance is a flat surface's at normal incidence, and the colour is that of its mirror reflection in daylight. They and ε are means over polarisations. The film is free-standing and has that mean ε, and the sunlight is AM1.5G. The sphere is far smaller than the wavelength, and a value for a range is a mean over photon energy. The dip is the lowest clear local minimum from 390 to 750 nm, and its place is only rough.", "The lowest plasmon is taken as the first energy at which ε₁ rises through zero with an ε₂ under 2, or under 5 if that zero is sharp. The strongest peak of energy loss can lie far higher. Over 8 eV ε₁ often grazes zero, so the plasmon can be many eV wide, and another zero could have counted. Its energy hasn't been tested against measurement."], "structure": {"cell": {"a": 3.874, "c": 12.084}, "sites": [["Y", "2a", 0, 0, 0], ["Mo", "4d", 0, 0.5, 0.25], ["Ga", "4e", 0, 0, 0.3982]], "relaxed_in": "r²SCAN", "starting_structure": "a calculated one from the Alexandria database"}, "values": {"unscreened_plasma_energy_of_free_electrons_eV": 4.5, "least_unscreened_plasma_energy_over_polarisations_eV": 3.02, "polarisation_of_plasmon_and_onset": "across c", "lowest_plasmon_eV": 16.99, "interband_onset_eV": null, "reflectance_percent": {"450 nm": 58, "550 nm": 59, "633 nm": 54, "650 nm": 54}, "permittivity_at_633_nm": {"ε1": 9.0, "ε2": 27}, "dip_in_reflectance": {"wavelength_nm": 670, "reflectance_percent": 54}, "interband_ε2": {"0.5 eV": 18, "0.75 eV": 15, "1 eV": 22, "1.25 eV": 30, "1.5 eV": 31, "2 eV": 27, "3 eV": 20, "5 eV": 7.8}, "colour_CIELAB": {"L*": 81, "a*": -4, "b*": 0, "C*": 4}, "sunlight_absorbed_by_an_opaque_piece_percent": 42, "daylight_through_a_10_nm_film_percent": 14, "width_of_hyperbolic_range_eV": 0.0, "absorption_of_a_small_sphere_in_water_um2_per_um3": {"400 to 700 nm": 10, "700 to 1350 nm": 4.1}, "mean_interband_ε2_from_800_to_2500_nm": 23}, "ground_state": {"method": "r²SCAN", "program": "dft", "energy_above_hull_meV_per_atom": 107, "magnetic_order": "none"}, "notes_on_the_results": {"notes": ["The free electrons' plasma energy is 4.50 eV (5.1 across c and 3.0 along c). The plasmon is given for light polarised across c, where the crystal conducts best. That polarisation's ε₁ first rises through zero at 0.86 eV, but with an ε₂ of 20 that is too damped to count as a plasmon. The lowest zero that is sharp, or has little loss, is the plasmon at 16.99 eV.", "Up to 8 eV, the mean ε₂ of the transitions between bands has local peaks of 33 at 1.4 eV and 31 at 2.2 eV. For light polarised across c, the ε₂ of the transitions between bands is already over 1 at 0.3 eV, the lowest energy that is looked at, so no onset is given. A clear window, in which it stays under 1 just above the plasmon, is looked for only where the plasmon lies under 5 eV.", "At 633 nm, depending on the polarisation, it reflects 55% across c and 52% along c, a contrast of 3 points.", "The absorption of a small sphere of it in water has no strong, clear peak between 0.5 and 5 eV, but rises to 71 μm² per μm³ by 5 eV. The sphere's plasmon needs ε₁ near −3.5 and a small ε₂.", "From 6.88 eV to 7.45 eV, ε₁ is negative for one polarisation and positive for another, and that is the widest of several such stretches. But to count as hyperbolic it has to be larger in size than ε₂ in both, and no such range is 0.05 eV wide. Within that stretch it comes nearest at 7.12 eV, where ε is −0.69 + 5.4i across c and 0.60 + 6.4i along c."]}, "run_times": {"this_property": ["r²SCAN single point with independent-particle optics (5 atoms, 800 k-points, 400-point k-mesh for the optics, 77 bands, k·p interpolation between the k-points): 40 s on 4 vCPUs (Intel Xeon)."]}}